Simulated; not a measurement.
{"conductor": "Mo3Si (A15)", "space_group": "Pm-3n (223)", "shape": "a free-standing wire along [110]", "atoms_in_the_bare_cut's_repeat": "Mo5Si2", "nominal_diameter_nm_at_r²SCAN's_lattice": 0.43, "series": ["The wires of Mo3Si (A15) along [110]"], "about": "The ballistic conductance counts the channels that are open along the current, with the atoms at rest. It's the most that this perfect periodic structure could pass, with ideal contacts, and isn't a resistivity: a real line conducts far less once it's longer than a mean free path, and roughness can scatter its surface's states most.", "method": "Plane-wave PAW DFT in VASP, in r²SCAN, PBEsol, RPBE and PBEsol+SOC, at 450 eV, with the datasets Si and Mo_pv, about 11 Å of vacuum and no dipole correction. The structure is r²SCAN's, and in PBEsol and RPBE it's scaled evenly to that method's own bulk volume, without being relaxed again. PBEsol+SOC adds spin–orbit coupling to PBEsol's converged potential, without further self-consistency. The self-consistent run, which gives the work function, has a Gaussian smearing of 0.06 eV, and k-points that span 60 Å or more. In its fixed potential we took the bands and their slopes at 40 k-points in r²SCAN, on a mesh that is 4 times as fine near the Fermi level. Our own script then continued each level linearly across its cell of that mesh, found the chemical potential at 300 K, and averaged the number of open channels over the electrons' energies. The bulk's values are calculated likewise, along the same direction. The nominal diameter and cross-section are those of a cylinder that holds the conductor's atoms at the bulk's mean volume for an atom. The excess energy is at 0 K, over as much of the bulk crystal as its atoms make, with the rest as diamond Si. That is a lower bound, as the conductor may form a richer compound before it can stand beside that element. 1 fΩ m² is 10⁻¹⁵ Ω m², and one quantum is 77.5 µS.", "structure_found_by": "Of the round cuts of about this diameter through the crystal, we took the one that breaks the fewest bonds for its girth and keeps near the formula, by a count of bonds and not by DFT. It keeps r²SCAN's bulk lattice along its axis, in the shortest repeat. PBEsol relaxed all its atoms, both as cut and from a shaken start with no symmetry. The shaken one ended 0.084 eV lower, and r²SCAN then relaxed that. Longer repeats and other packings weren't searched, so it needn't be the lowest form, and a real wire might reconstruct or break up. r²SCAN's relaxation has 0.1 eV of smearing, and k-points that span 80 Å or more. With those it also tried a start with parallel moments and one with mixed signs. The cell is 0.035 eV lower with moments, so it was relaxed again with them, and the other methods start from those. Each method's final run also started from larger moments, whose state is taken, with no further relaxation, if it's over 3 meV lower. r²SCAN was also searched again with its final run's settings, from parallel and mixed moments, and the lowest settled state is taken if it's over 3 meV lower, in that method alone and with no further relaxation. Another magnetic order may be lower still.", "tests": "Our sums gave free electrons' exact conductance within 1% in one, two and three dimensions, but they can miscount at a node or a small gap, usually upwards, unless the mesh there is very fine. Several metals' bulk conductances are within about 1% of those that a second code, our DFT code, gave by another method, and CoSi's and CuAl2's within 3%. A finer mesh moved most tested bulks' by at most about 1%. In six wires, of Cu, Ru, Mo, NiAl, CoSi and NbAs, a cutoff of 600 eV, 5 Å more vacuum or denser k-points in the self-consistent run moved r²SCAN's conductance by at most 1.3%, its excess energy by 0.2% and its work function by 0.09 eV (2%). Two other settings matter more. ", "lab_check": "The conductance hasn't been checked against measurements. The work functions missed our check, on 24 clean faces of ten elements, in films of 1.5 nm or more, against Derry, Kern and Worth's recommended values (as arXiv:1902.07811 quotes them). On average r²SCAN's were 0.28 eV (5.9%) off, PBEsol's 0.20 eV (4.2%) and RPBE's 0.41 eV (8.7%), mostly too low, where our mark was 5%. Their changes between faces were 38 to 43% off, against a mark of 35%, though about 89% had the right sign.", "doubts": ["Some of these results are doubtful; see the notes after them."], "results": {"r²SCAN": {"ballistic_conductance_along": {"[110]": {"in_quanta_of_2e2_over_h": 0.0, "per_area_of_the_cross_section_per_fOhm_m2": 0.0, "the_bulk's_per_fOhm_m2": 0.781, "over_the_bulk's": 0.0, "quanta_with_the_chemical_potential_shifted_by_eV": {"-0.2": 0.0062, "-0.1": 0.0001, "+0.1": 0.0001, "+0.2": 0.0045}, "conductivity_over_the_bulk's_if_all_states_had_one_lifetime": 0.0}}, "gap_eV": 0.64, "density_of_states_at_the_chemical_potential_per_eV_and_atom_of_the_conductor": 0.0, "the_bulk's_density_of_states": 0.44, "work_function_eV": 3.68, "excess_energy_eV_per_atom": 2.45, "excess_energy_per_nominal_surface_J_m2": 2.92, "moments_in_the_atoms'_spheres_muB": {"least": -0.74, "most": 0.79, "sum": 0.01}}, "PBEsol": {"lengths_scaled_by": 0.9942, "ballistic_conductance_along": {"[110]": {"in_quanta_of_2e2_over_h": 0.0, "per_area_of_the_cross_section_per_fOhm_m2": 0.0, "the_bulk's_per_fOhm_m2": 0.771, "over_the_bulk's": 0.0, "quanta_with_the_chemical_potential_shifted_by_eV": {"-0.2": 0.0372, "-0.1": 0.0008, "+0.1": 0.0012, "+0.2": 0.0541}, "conductivity_over_the_bulk's_if_all_states_had_one_lifetime": 0.0}}, "gap_eV": 0.56, "density_of_states_at_the_chemical_potential_per_eV_and_atom_of_the_conductor": 0.0001, "the_bulk's_density_of_states": 0.448, "work_function_eV": 3.83, "excess_energy_eV_per_atom": 2.583, "excess_energy_per_nominal_surface_J_m2": 3.11, "moments_in_the_atoms'_spheres_muB": "none"}, "RPBE": {"lengths_scaled_by": 1.0074, "ballistic_conductance_along": {"[110]": {"in_quanta_of_2e2_over_h": 0.0, "per_area_of_the_cross_section_per_fOhm_m2": 0.0, "the_bulk's_per_fOhm_m2": 0.764, "over_the_bulk's": 0.0, "quanta_with_the_chemical_potential_shifted_by_eV": {"-0.2": 0.0388, "-0.1": 0.0008, "+0.1": 0.0009, "+0.2": 0.0408}, "conductivity_over_the_bulk's_if_all_states_had_one_lifetime": 0.0}}, "gap_eV": 0.54, "density_of_states_at_the_chemical_potential_per_eV_and_atom_of_the_conductor": 0.0001, "the_bulk's_density_of_states": 0.475, "work_function_eV": 3.67, "excess_energy_eV_per_atom": 2.138, "excess_energy_per_nominal_surface_J_m2": 2.51, "moments_in_the_atoms'_spheres_muB": {"least": -0.29, "most": 0.26, "sum": 0.0}}, "PBEsol+SOC": {"lengths_scaled_by": 0.9942, "ballistic_conductance_along": {"[110]": {"in_quanta_of_2e2_over_h": 0.0001, "per_area_of_the_cross_section_per_fOhm_m2": 0.0, "the_bulk's_per_fOhm_m2": 0.763, "over_the_bulk's": 0.0, "quanta_with_the_chemical_potential_shifted_by_eV": {"-0.2": 0.0557, "-0.1": 0.0012, "+0.1": 0.0016, "+0.2": 0.0697}, "conductivity_over_the_bulk's_if_all_states_had_one_lifetime": 0.0}}, "gap_eV": 0.54, "density_of_states_at_the_chemical_potential_per_eV_and_atom_of_the_conductor": 0.0002, "the_bulk's_density_of_states": 0.446}}, "agreement_on_the_conductance_per_area": {"[110]": {"range_across_methods_as_percent_of_their_mean": 153, "it_is": "below the bulk's in every method"}}, "inside_the_wire": {"about": "In r²SCAN.", "a_bond_joins_atoms_of_the_ideal_cut_within_A": 3.28, "percent_of_the_bulk's_bonds_lost": 62, "mean_change_in_a_bond's_length_percent": -5.0, "widest_distance_across_between_nuclei_A": 3.5, "percent_of_atoms_that_lost_a_bond": 100}, "structure_in_r²SCAN": {"repeat_A": [[6.9142, 0.0, 0.0]], "currents'_directions": {"[110]": [1.0, 0.0, 0.0]}, "atoms_A": [["Mo", 2.633, 3.395, 6.613], ["Si", 0.034, 2.525, 6.625], ["Mo", 5.319, 4.211, 5.444], ["Mo", 5.293, 4.206, 7.822], ["Mo", 0.373, 4.928, 6.641], ["Mo", 4.322, 2.092, 6.63], ["Si", 3.666, 5.642, 6.634]], "their_moments_muB": [0.79, 0.0, -0.08, 0.23, -0.19, -0.74, -0.01]}, "notes_on_the_results": {"doubts": ["It has moments in r²SCAN, unlike the bulk in these runs. r²SCAN tends to overestimate a metal's moments, so they may be too large or spurious.", "The methods differ by over half on the largest moment, which is part of their spread.", "In r²SCAN, PBEsol, RPBE and PBEsol+SOC it has a gap, so only thermal carriers conduct, and their number is very unsure, as these functionals usually underestimate gaps. The work function is then counted from within that gap.", "In r²SCAN a start from larger moments didn't settle or gave no result."]}, "run_times": ["r²SCAN relaxation of a bulk crystal, in VASP, 4 runs (2 to 8 atoms): 14 to 105 s each on 16 vCPUs (AMD EPYC, Intel Xeon).", "r²SCAN bands of a bulk crystal, in VASP (8 atoms): 217 s on 32 vCPUs (Intel Xeon).", "PBEsol relaxation of a bulk crystal, in VASP, 4 runs (2 to 8 atoms): 5 to 57 s each on 16 vCPUs (AMD EPYC, Intel Xeon).", "PBEsol bands of a bulk crystal, in VASP (8 atoms): 180 s on 32 vCPUs (AMD EPYC).", "RPBE relaxation of a bulk crystal, in VASP, 4 runs (2 to 8 atoms): 10 to 67 s each on 16 vCPUs (AMD EPYC, Intel Xeon).", "RPBE bands of a bulk crystal, in VASP (8 atoms): 150 s on 32 vCPUs (AMD EPYC).", "PBEsol bands with spin–orbit coupling of a bulk crystal, in VASP (8 atoms): 660 s on 32 vCPUs (AMD EPYC).", "PBEsol relaxation of a wire, in VASP, 2 runs (7 atoms): 130 to 216 s each on 16 vCPUs (Intel Xeon).", "r²SCAN relaxation of a wire, in VASP, 2 runs (7 atoms): 151 to 378 s each on 16 vCPUs (AMD EPYC).", "r²SCAN single point of a wire, in VASP, 5 runs (7 atoms): 183 to 3,217 s each on 16 vCPUs (AMD EPYC, Intel Xeon).", "r²SCAN relaxation of a wire, in VASP, which ended unfinished (7 atoms): 616 s on 16 vCPUs (AMD EPYC).", "r²SCAN bands of a wire, in VASP (7 atoms): 986 s on 16 vCPUs (AMD EPYC).", "r²SCAN single point of a bulk crystal, in VASP, 2 runs (2 to 8 atoms): 27 to 414 s each on 16 vCPUs (AMD EPYC).", "PBEsol bands of a wire, in VASP (7 atoms): 521 s on 16 vCPUs (AMD EPYC).", "PBEsol single point of a wire, in VASP (7 atoms): 96 s on 16 vCPUs (AMD EPYC).", "PBEsol single point of a bulk crystal, in VASP, 2 runs (2 to 8 atoms): 9 to 176 s each on 16 vCPUs (AMD EPYC, Intel Xeon).", "RPBE bands of a wire, in VASP (7 atoms): 499 s on 16 vCPUs (Intel Xeon).", "RPBE single point of a wire, in VASP (7 atoms): 81 s on 16 vCPUs (AMD EPYC).", "RPBE single point of a bulk crystal, in VASP, 2 runs (2 to 8 atoms): 9 to 201 s each on 16 vCPUs (AMD EPYC).", "PBEsol bands with spin–orbit coupling of a wire, in VASP (7 atoms): 1,039 s on 16 vCPUs (AMD EPYC)."]}